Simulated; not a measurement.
{"formula": "Nb3Ir", "space_group": "Pm-3n", "property": "phonon spectrum", "method": {"name": "harmonic phonons by finite displacements in r²SCAN", "program": "The DFT code for the forces and phonopy 4.13 for the interpolation, with our own scripts for the force constants and sums", "known_error": "In our tests on crystals that r²SCAN makes metals without moments, the entropy at 298 K was typically 2% from the measured one and at worst 13% too low (13 crystals), the highest optical frequency at Γ, without any longitudinal shift, typically 4% and at worst 14% (14), and the zone's boundary wasn't tested."}, "notes": ["The force constants are from frozen waves at 4 distinct wavevectors, on a superlattice that is at least 10 Å across.", "The electrons are smeared by 0.15 eV, which weakens any anomaly that comes from the Fermi surface.", "The sums over the modes are given whether or not the crystal survives to each temperature, and leave out anharmonicity, thermal expansion and the electrons' part.", "The k-points can move a metal's low modes far: in our tests a denser mesh raised one by half in one metal, and made a large imaginary one real in another.", "An instability that the Fermi surface causes between the calculated wavevectors could be missed, as could a weak one to a uniform strain.", "The Debye temperature is that of a Debye spectrum with the same mean frequency, and can lie far from the usual one, which rests on the sound waves.", "The dispersion's lines are in the reciprocal axes of the conventional cell, and run from Γ up to the wave that doubles the primitive cell. A point with * is interpolated, which is least sure for the lowest branches, and can make a real mode imaginary.", "The values leave out spin–orbit coupling."], "values": {"has_imaginary_modes": false, "highest_frequency_cm-1": 309, "optical_frequencies_at_gamma_cm-1": [112, 112, 112, 121, 121, 121, 152, 152, 152, 160, 160, 160, 202, 202, 202, 213, 213, 213, 294, 294, 301], "frequencies_at_zone_boundary_cm-1": {"X": [78, 78, 86, 86, 116, 116, 117, 117, 132, 132, 156, 156, 176, 176, 187, 187, 188, 188, 217, 217, 226, 226, 305, 305], "M": [97, 97, 110, 116, 117, 120, 121, 124, 143, 143, 145, 157, 157, 181, 181, 188, 194, 207, 216, 216, 227, 233, 233, 309], "R": [119, 119, 119, 119, 119, 119, 142, 142, 142, 142, 149, 149, 149, 149, 149, 149, 207, 207, 234, 234, 234, 234, 234, 234]}, "dispersion_cm-1": {"(ζ, 0, 0)": {"ζ = 0": [0, 0, 0, 112, 112, 112, 121, 121, 121, 152, 152, 152, 160, 160, 160, 202, 202, 202, 213, 213, 213, 294, 294, 301], "ζ = 1/8*": [22, 22, 48, 110, 110, 112, 120, 120, 129, 149, 149, 151, 159, 159, 163, 199, 199, 202, 211, 216, 216, 290, 296, 301], "ζ = 1/4*": [44, 44, 90, 105, 105, 113, 118, 118, 142, 142, 150, 152, 158, 158, 170, 193, 193, 200, 204, 221, 221, 275, 300, 303], "ζ = 3/8*": [64, 64, 96, 96, 113, 115, 117, 117, 135, 135, 156, 156, 158, 179, 182, 189, 189, 192, 195, 225, 225, 249, 303, 305], "ζ = 1/2": [78, 78, 86, 86, 116, 116, 117, 117, 132, 132, 156, 156, 176, 176, 187, 187, 188, 188, 217, 217, 226, 226, 305, 305]}, "(ζ, ζ, 0)": {"ζ = 0": [0, 0, 0, 112, 112, 112, 121, 121, 121, 152, 152, 152, 160, 160, 160, 202, 202, 202, 213, 213, 213, 294, 294, 301], "ζ = 1/8*": [31, 43, 60, 109, 110, 111, 120, 128, 129, 147, 148, 150, 159, 160, 164, 193, 195, 205, 211, 217, 217, 291, 293, 300], "ζ = 1/4*": [60, 79, 103, 103, 109, 112, 118, 136, 140, 146, 148, 154, 155, 160, 169, 183, 184, 205, 211, 217, 219, 278, 279, 304], "ζ = 3/8*": [84, 98, 103, 112, 116, 119, 120, 125, 144, 145, 148, 158, 161, 172, 173, 187, 190, 199, 211, 215, 218, 254, 258, 308], "ζ = 1/2": [97, 97, 110, 116, 117, 120, 121, 124, 143, 143, 145, 157, 157, 181, 181, 188, 194, 207, 216, 216, 227, 233, 233, 309]}, "(ζ, ζ, ζ)": {"ζ = 0": [0, 0, 0, 112, 112, 112, 121, 121, 121, 152, 152, 152, 160, 160, 160, 202, 202, 202, 213, 213, 213, 294, 294, 301], "ζ = 1/8*": [48, 48, 69, 109, 110, 110, 127, 128, 128, 145, 147, 147, 159, 159, 165, 191, 191, 208, 211, 217, 217, 292, 292, 297], "ζ = 1/4*": [86, 86, 108, 109, 110, 110, 133, 139, 139, 146, 146, 155, 155, 164, 168, 176, 176, 209, 212, 212, 212, 282, 282, 282], "ζ = 3/8*": [110, 110, 115, 115, 115, 119, 135, 135, 137, 144, 144, 157, 157, 159, 164, 164, 203, 209, 209, 209, 210, 260, 262, 262], "ζ = 1/2": [119, 119, 119, 119, 119, 119, 142, 142, 142, 142, 149, 149, 149, 149, 149, 149, 207, 207, 234, 234, 234, 234, 234, 234]}}, "density_of_states": {"bin_width_cm-1": 20, "percent_of_modes": [0, 0, 1, 2, 6, 17, 11, 16, 11, 8, 13, 4, 2, 3, 4, 3]}, "mean_frequency_cm-1": 166, "mean_frequency_by_element_cm-1": {"Nb": 183, "Ir": 115}, "debye_temperature_of_the_mean_frequency_K": 319, "widest_gap_cm-1": 0, "zero_point_energy_meV_per_atom": 30.9, "vibrational_free_energy_meV_per_atom": {"50 K": 31, "100 K": 27, "200 K": 9, "298 K": -20, "600 K": -151, "1000 K": -386}, "vibrational_entropy_J_per_K_mol_atoms": {"50 K": 2.5, "100 K": 10.2, "200 K": 23.6, "298 K": 32.8, "600 K": 49.7, "1000 K": 62.3}, "isochoric_heat_capacity_J_per_K_mol_atoms": {"50 K": 6.5, "100 K": 15.9, "200 K": 22.0, "298 K": 23.5, "600 K": 24.6, "1000 K": 24.8}, "isochoric_specific_heat_at_298_K_J_per_g_K": 0.2, "mean_on_site_force_constant_N_per_m": {"Nb": 200, "Ir": 160}, "rms_displacement_along_one_axis_at_298_K_Å": {"Nb": 0.059, "Ir": 0.06}, "rms_displacement_along_one_axis_at_0_K_Å": {"Nb": 0.033, "Ir": 0.029}}, "measured": ["Measured: Debye temperature 409 K (A15).", "Measured: Debye temperature 377 K (calorimetric, specific heat)."], "structure": {"cell": {"a": 5.149}, "sites": [["Nb", "6c", 0.25, 0, 0.5], ["Ir", "2a", 0, 0, 0]], "relaxed_in": "r²SCAN", "starting_structure": "a measured one from the Crystallography Open Database"}, "ground_state": {"method": "r²SCAN", "program": "dft", "energy_above_hull_meV_per_atom": 0, "magnetic_order": "none"}, "notes_on_the_results": {"notes": ["The zone's boundary is listed only where a wave doubles the cell. The softest mode there has 51% of its kinetic energy on Ir and 49% on Nb, and moves the atoms mostly across the wavevector. Ir moves furthest.", "The spectrum has no gap wider than 6 cm⁻¹."]}, "run_times": {"this_property": ["r²SCAN single point (8 atoms, 864 k-points): 10 s on 4 vCPUs (AMD EPYC).", "r²SCAN single point, 8 runs: from 25 s (8 atoms, 864 k-points) to 67 s (16 atoms, 432 k-points) on 16 vCPUs, summing to 5.9 min.", "phonopy, phonon spectrum and thermal properties from given force constants (8 atoms): 1 s on 4 vCPUs (AMD EPYC).", "phonopy, phonon density of states from given force constants (8 atoms): 2 s on 4 vCPUs (AMD EPYC).", "phonopy, phonon dispersion from given force constants (8 atoms): 1 s on 4 vCPUs (AMD EPYC).", "Together these used 96 vCPU-minutes."]}}